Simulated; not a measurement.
{"formula": "RbK2Br3", "space_group": "P-3m1", "property": "relaxed structure and formation energy", "method": {"name": "r²SCAN+rVV10", "program": "dft"}, "notes": ["A learned potential took the relaxation's first steps, and DFT finished it. No distortion of lower symmetry was looked for, except any that an order of spins or orbitals brings, so the crystal may be unstable against one.", "The hull is built from a list of measured and predicted phases of these elements, in the same method. Most of those were relaxed by a learned potential and then loosely by DFT, which in a few left the potential's cell as it was.", "A label such as Br1 counts that element's sites, in the structure's order.", "The formation energy is relative to bcc Rb, bcc K and solid Br₂.", "Our list of phases has no other structure of this formula, so none was compared.", "The gap of a halide in r²SCAN+rVV10 is typically 25 to 35% too narrow, by our tests."], "structure": {"cell": {"a": 4.691, "c": 11.528}, "sites": [["Rb", "1a", 0, 0, 0], ["K", "2d", "1/3", "2/3", 0.339], ["Br", "1b", 0, 0, 0.5], ["Br", "2d", "1/3", "2/3", 0.8218]], "relaxed_in": "r²SCAN+rVV10", "before_relaxation": {"source": "a calculated one from the Open Quantum Materials Database", "space_group": "P-3m1", "cell": {"a": 4.797, "c": 11.743}, "sites": [["Rb", "1a", 0, 0, 0], ["K", "2d", "1/3", "2/3", 0.3382], ["Br", "1b", 0, 0, 0.5], ["Br", "2d", "1/3", "2/3", 0.823]]}}, "values": {"formation_energy_eV_per_atom": -1.978, "energy_above_hull_meV_per_atom": 3, "cohesive_energy_eV_per_atom": 3.17, "band_gap_eV": 4.96, "gap_is_direct": true, "least_direct_gap_eV": 4.96, "density_g_per_cm3": 3.05, "volume_Å3_per_atom": 36.62, "magnetic_order": "none", "dimensions_of_bonding": 3, "is_polar": false, "nearest_neighbours_Å": {"K–Br": 3.28, "Rb–Br": 3.4}, "neighbours": {"Rb": "6 Br at 3.40 Å [RbBr₆ octahedron]", "K": "6 Br at 3.28 Å [KBr₆ octahedron]", "Br1": "6 K at 3.28 Å", "Br2": "3 K at 3.28 Å and 3 Rb at 3.40 Å"}, "lowest_mixture_of_other_formulas": [{"formula": "KBr", "space_group": "Fm-3m", "share_of_atoms": 0.667, "formation_energy_eV_per_atom": -1.979, "structure_is_from": "the Materials Project"}, {"formula": "RbBr", "space_group": "Pm-3m", "share_of_atoms": 0.333, "formation_energy_eV_per_atom": -1.985, "structure_is_from": "the Materials Project"}], "energy_above_that_mixture_meV_per_atom": 3}, "notes_on_the_results": {"notes": ["The RbBr in the mixture lies 3 meV per atom below its usual form, which is in space group Fm-3m (COD 9009737).", "The relaxed crystal is itself among the listed phases, one from OQMD.", "No moments survive from a start with parallel spins.", "The band gap is direct, at Γ."], "on_the_method": {"known_error": "On compounds with a large volume per atom in our tests, it missed measured formation enthalpies by 0.06 eV per atom and volumes by 1.7% on average. Its competing phases and elements may have used any of our builds. Put on one zero, their energies agreed within 0.13 meV per atom in nine of ten, but about one magnetic run in fifty ended in another state."}}, "run_times": {"relaxation_and_ground_state": ["The learned potential PET-MAD, first guess at the structure, which DFT may not use (6 atoms): 12 s on 4 vCPUs (AMD EPYC).", "r²SCAN+rVV10 single point (6 atoms, 50 k-points, spin-polarised): 8 s on 4 vCPUs (Intel Xeon).", "r²SCAN+rVV10 relaxation (6 atoms, 50 k-points, 6 steps): 9 s on 4 vCPUs (Intel Xeon).", "r²SCAN+rVV10 relaxation (6 atoms, 243 k-points, 2 steps): 4 s on 16 vCPUs (Intel Xeon).", "r²SCAN+rVV10 single point with band energies, 2 runs (6 atoms, 50 k-points): 5 s (bands at 3 k-points) and 8 s (bands at 51 k-points) on 4 vCPUs (Intel Xeon).", "Together these used 3.9 vCPU-minutes."]}}